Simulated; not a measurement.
{"formula": "AgGaTe2", "space_group": "I-42d", "property": "Bader charges", "method": {"name": "r²SCAN+rVV10, with Bader's analysis of the density", "program": "our DFT code", "known_error": "In our tests on over 100 crystals, our DFT code's and VASP's mean charges of an element differed by 0.01 e in the median, and by about 0.3 e at most, in perchlorates, where our DFT code's match a calculation with all the electrons."}, "notes": ["A Bader charge is not an oxidation state: in a salt it's usually smaller, and in an alloy it also counts how the atoms share the space.", "Our own script averages the atoms' charges, and gives any maximum of the density on a bond between two like atoms of a non-metal or metalloid to those atoms.", "The values leave out spin–orbit coupling.", "The remaining notes are on the crystal's structure and ground state.", "r²SCAN+rVV10 puts Cu's and Ag's filled d levels too high, so such a compound's gap is typically 0.6 to 1.1 eV too narrow, and can close.", "With spin–orbit coupling a gap in r²SCAN+rVV10 is usually too narrow, so it needn't be nearer the real one than the gap without."], "caution": "The crystal's structure or ground state is in some doubt; see the notes after the results.", "values": {"mean_charges_e": {"Ag": 0.14, "Ga": 0.71, "Te": -0.43}, "mean_basin_volumes_Å3": {"Ag": 25.0, "Ga": 18.1, "Te": 38.7}}, "structure": {"cell": {"a": 6.327, "c": 12.05}, "sites": [["Ag", "4a", 0, 0, 0], ["Ga", "4b", 0, 0, 0.5], ["Te", "8d", 0.2684, 0.25, 0.125]], "relaxed_in": "r²SCAN+rVV10", "starting_structure": "a measured one from the Crystallography Open Database"}, "ground_state": {"method": "r²SCAN+rVV10", "program": "our DFT code", "energy_above_hull_meV_per_atom": 0, "magnetic_order": "none"}, "notes_on_the_results": {"notes": ["The remaining notes are on the crystal's structure and ground state.", "Learned potentials relaxed some other structures of this formula and put them higher, and DFT didn't calculate them, so one may still be lower."]}, "run_times": {"this_property": ["Our DFT code, r²SCAN+rVV10 single point with Bader charges (8 atoms, 147 k-points): 38 s on 4 vCPUs (Intel Xeon)."]}}